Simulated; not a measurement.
{"formula": "SrUS2F", "space_group": "P4/nmm", "property": "band gap", "method": {"name": "HSE06, without phonons or spin–orbit coupling", "program": "dft", "known_error": "In our tests HSE06 left no gap in two magnets that are measured to have one of about 1 eV or more."}, "notes": ["The calculation keeps the crystal's symmetry, so it could miss a gap that needs orbitals or charges to order, or atoms to pair.", "The remaining notes are on the crystal's structure and ground state.", "A partly filled 5f shell has several states in r²SCAN, and a calculation can end in one that is up to 0.1 eV per atom above the lowest, with another gap and another ranking of the magnetic orders.", "The ground state's moments on uranium are the spins alone, without the orbital moments that spin–orbit coupling brings. The real moments on uranium, and their order, may be quite different, or they may vanish.", "r²SCAN puts the filled 5f levels of uranium too high and the empty ones too low, which can close a gap.", "The ground state's two gaps alone don't show whether spin–orbit coupling has inverted the bands.", "r²SCAN can give a metal moments that are too large, or that the real one lacks, and can choose the wrong order."], "caution": "The crystal's structure or ground state is in some doubt; see the notes after the results.", "values": {"band_gap_eV": 0.0}, "structure": {"origin_choice": 2, "cell": {"a": 4.007, "c": 13.97}, "sites": [["Sr", "2c", 0.25, 0.25, 0.1033], ["U", "2c", 0.25, 0.25, 0.6172], ["S", "2c", 0.25, 0.25, 0.4052], ["S", "2c", 0.25, 0.25, 0.8009], ["F", "2a", 0.75, 0.25, 0]], "relaxed_in": "r²SCAN", "starting_structure": "a calculated one from the Alexandria database"}, "ground_state": {"method": "r²SCAN", "program": "dft", "energy_above_hull_meV_per_atom": 63, "band_gap_eV": 0.0, "band_gap_with_spin_orbit_eV": 0.05, "magnetic_order": "antiferromagnetic"}, "notes_on_the_results": {"notes": ["The bands touch, cross or nearly do, so any gap is under 0.05 eV.", "The band edges aren't followed once the gap has closed, so how far the bands overlap or have crossed is unknown.", "The remaining notes are on the crystal's structure and ground state.", "In its magnetic order, a distortion strains the crystal by up to 0.9% and shifts atoms by up to 0.01 Å, which is averaged out in the structure that is given.", "The ground state's bands, in r²SCAN, touch or overlap only slightly, and that functional can close a real gap."]}, "run_times": {"this_property": ["HSE06 single point with band energies (20 atoms, 32 k-points, bands at 6 k-points, spin-polarised): 15 min on 32 vCPUs (AMD EPYC).", "PBEsol+U single point, 3 runs (20 atoms, 6 k-points, spin-polarised): 18 to 21 s each on 4 vCPUs (AMD EPYC), summing to 60 s.", "PBEsol+U search for the lowest filling of the orbitals (20 atoms, 6 k-points, spin-polarised, light settings): 43 s on 4 vCPUs (AMD EPYC).", "HSE06 single point with band energies, with its SCF unconverged, 2 runs (20 atoms, 32 k-points, bands at 6 k-points, spin-polarised): 3.6 to 3.8 min each on 32 vCPUs (Intel Xeon).", "PBEsol+U single point, with its SCF unconverged (20 atoms, 6 k-points, spin-polarised): 26 s on 4 vCPUs (AMD EPYC).", "Together these used 12 vCPU-hours."]}}